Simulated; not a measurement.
{"formula": "Ag2GeTe2S", "space_group": "Cmc2_1", "property": "point defect", "of": {"defect": "Al on Ge's site"}, "method": {"name": "HSE06 supercell at one k-point, with the atoms held where r²SCAN+rVV10 left them after a search in PBEsol, and corrected for its size", "program": "VASP 6.6.1, with our DFT code for the band gap and the permittivities, and pydefect 0.10.1 for the correction"}, "notes": ["Charges from +1 to −1 were calculated, in a supercell of 48 atoms whose images lie 10.0 Å apart. There, at one mean-value k-point, away from Γ, VASP relaxed eight defect structures with PBEsol, and then, with r²SCAN+rVV10, the best at each charge that the defect held. A relaxation stops, often at its first step in the second functional, once it is predicted to gain under 4 meV more in the first or 8 meV in the second, and that gain is counted. One that runs out of steps may have up to 50 meV left. The size correction (after Kumagai and Oba) uses a static permittivity of 12.4 to 16.2 by axis, from our DFT code's perturbation theory with r²SCAN. That functional gives this crystal a direct gap of only 0.48 eV, so the permittivity is a rough one, from a coarse k-mesh that avoids the points of high symmetry.", "Only the nearest neighbours are listed, so longer bonds may be left out.", "A shallow level's depth isn't the hybrid's own, since the model takes its mass and permittivity from the study in r²SCAN.", "The remaining notes are on the crystal's structure and ground state.", "r²SCAN+rVV10 puts Cu's and Ag's filled d levels too high, so such a compound's gap is typically 0.6 to 1.1 eV too narrow, and can close."], "caution": "Some of these results are doubtful; see the notes after them.", "values": {"host_band_gap_eV": 0.68, "stable_charges": [0, -1], "transition_levels": [{"charges": "0/-1", "above_valence_band_eV": 0.05, "below_conduction_band_eV": 0.63, "kind": "shallow acceptor"}]}, "structure": {"cell": {"a": 13.102, "b": 7.352, "c": 6.824}, "sites": [["Ag", "8b", 0.1386, 0.1679, 0], ["Ge", "4a", 0, 0.355, 0.4977], ["Te", "8b", 0.1633, 0.1932, 0.3988], ["S", "4a", 0, 0.3616, 0.8517]], "relaxed_in": "r²SCAN+rVV10", "starting_structure": "a calculated one from the Alexandria database"}, "ground_state": {"method": "r²SCAN+rVV10", "program": "our DFT code", "energy_above_hull_meV_per_atom": 59, "magnetic_order": "none"}, "notes_on_the_results": {"notes": ["VASP then ran HSE06 on two of the defect's structures and on the perfect cell, with the atoms held. Those are the states that were stable in r²SCAN or might become so, and the hybrid hasn't tested any other charge. The valence-band top is the perfect cell's highest level, moved by r²SCAN's step from its k-point to the true top, and the gap of 0.7 eV is HSE06's by our DFT code. These values leave out spin–orbit coupling, which narrows the ground state's gap by 0.03 eV.", "As the Fermi level rises through the gap, the defect's charge goes from 0 to −1. (0/−1) is shallow: no deeper state of its hole was found, and a hydrogen-like model with a calculated band mass of 0.75 free-electron masses binds it by roughly 0.052 eV. No positive state was found to be stable in the gap.", "Counting from the valence-band top, the study from r²SCAN+rVV10's energies, in the same gap, has (0/−1) shallow, about 0.052 eV from the valence-band top by a hydrogen-like model.", "At a charge of −1, it has 2 S at 2.29 to 2.36 Å and 2 Te at 2.55 Å, where Ge had 2 S at 2.31 to 2.42 Å and 2 Te at 2.54 Å.", "In HSE06 some of the charge is in a band at a charge of 0, so that state is left out.", "These further numbers aren't settled. A state at a charge of 0 isn't counted, since some of the charge is in a band. If it is counted, then by HSE06's own states, at 0 and −1, (0/−1) lies 0.07 eV above the valence-band top. The energy of so spread a hole depends on the cell. At its one k-point, the perfect crystal's highest filled level lies 0.19 eV below the valence-band top, and the hole gains up to 0.10 eV by exchange with itself."], "on_the_method": {"known_error": "Only two deep acceptors' levels were checked, which were 0.06 and 0.13 eV deeper than measured."}}, "run_times": {"this_property": ["Our DFT code, r²SCAN single point, 2 runs (12 atoms): 17 s (36 k-points) and 28 s (120 k-points) on 4 vCPUs (AMD EPYC).", "Our DFT code, r²SCAN single point with band energies, 2 runs (12 atoms, 72 k-points): 29 s (bands at 22 k-points) and 3.0 min (bands at 86 k-points) on 4 vCPUs (AMD EPYC).", "Our DFT code, HSE06 single point with band energies, 2 runs (12 atoms, 48 k-points): 3.8 min (bands at 4 k-points) and 3.8 min (bands at 5 k-points) on 16 vCPUs (AMD EPYC).", "Our DFT code, HSE06 single point (12 atoms, 48 k-points): 2.4 min on 16 vCPUs (AMD EPYC).", "Our DFT code, r²SCAN single point with band energies (12 atoms, 64 k-points, bands at 4 k-points): 19 s on 4 vCPUs (AMD EPYC).", "Our DFT code, r²SCAN DFPT permittivity and Born charges with their ground state (12 atoms, 36 k-points): 4.6 min on 16 vCPUs (AMD EPYC).", "Our DFT code, r²SCAN DFPT Γ-point phonons with their ground state (12 atoms, 36 k-points): 36 min on 16 vCPUs (AMD EPYC).", "pydefect, finite-size charge corrections, 8 runs: 2 to 3 s each on 4 vCPUs, summing to 22 s.", "Its runs, timed or not, include those on the perfect crystal, and the semilocal search for the defect's structures."]}}